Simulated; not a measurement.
{"formula": "LaMo2SbO9", "space_group": "C2/c", "property": "elastic stiffness", "method": {"name": "r²SCAN, from the stresses under strains of about 1% with the atoms relaxed, at 0 K", "program": "dft", "known_error": "In our tests of r²SCAN on semiconductors and insulators without moments, the bulk modulus was typically 6% from the measured one (167 crystals), and the shear modulus 4%, mostly too high (57)."}, "notes": ["The constants are the independent ones, in Voigt's notation, with x along a and y in the plane of a and b.", "The first three moduli are a polycrystal's, as Hill's means of Reuss's and Voigt's bounds, and they give the sound speeds and the Debye temperature. The hydrostatic bulk modulus is a single crystal's, in the limit of zero pressure. The minimum conductivity is Cahill's estimate of what vibrations alone would carry in the same solid fully disordered, at high temperature, and isn't the crystal's.", "An elastically stable crystal can still have unstable vibrations.", "The values leave out spin–orbit coupling.", "The remaining notes are on the crystal's structure and ground state.", "In a wide-gap oxide of Ti, V, Nb, Ta, Mo or W, the gap in r²SCAN is typically 0 to 15% below the measured edge of absorption, by our tests."], "structure": {"cell": {"a": 13.22, "b": 14.628, "c": 11.025, "beta": 123.44}, "sites": [["La", "4e", 0, 0.1233, 0.25], ["La", "4e", 0, 0.676, 0.25], ["Mo", "8f", 0.1553, 0.1054, 0.0285], ["Mo", "8f", 0.2487, 0.1861, 0.6981], ["Sb", "8f", 0.1337, 0.4872, 0.5378], ["O", "8f", 0.0179, 0.4439, 0.5985], ["O", "8f", 0.0776, 0.0192, 0.9018], ["O", "8f", 0.0879, 0.2105, 0.9456], ["O", "8f", 0.1256, 0.2623, 0.2847], ["O", "8f", 0.1444, 0.0862, 0.1792], ["O", "8f", 0.1431, 0.1588, 0.5165], ["O", "8f", 0.1824, 0.2634, 0.7563], ["O", "8f", 0.1915, 0.4083, 0.9286], ["O", "8f", 0.202, 0.4189, 0.1944]], "relaxed_in": "r²SCAN", "starting_structure": "a calculated one from the Materials Project"}, "values": {"bulk_modulus_GPa": 42.4, "shear_modulus_GPa": 20.3, "young_modulus_GPa": 52.5, "poisson_ratio": 0.29, "elastically_stable": true, "elastic_constants_GPa": {"C11": 101, "C12": 31.9, "C13": 26.3, "C22": 54.4, "C23": 30.9, "C33": 58.8, "C44": 26.9, "C55": 19.7, "C66": 18.6, "C15": -3.8, "C25": 0.7, "C35": -2.2, "C46": 0.8}, "density_g_per_cm3": 4.45, "hydrostatic_bulk_modulus_GPa": 41.2, "bulk_modulus_bounds_GPa": [41.2, 43.6], "shear_modulus_bounds_GPa": [19.2, 21.4], "universal_anisotropy_index": 0.61, "bulk_over_shear_modulus": 2.09, "young_moduli_along_x_y_z_GPa": [79.7, 34.2, 40.2], "linear_compressibilities_along_x_y_z_per_TPa": [4.15, 10.4, 9.75], "longitudinal_sound_speed_km_per_s": 3.95, "transverse_sound_speed_km_per_s": 2.13, "mean_sound_speed_km_per_s": 2.38, "debye_temperature_K": 275, "minimum_lattice_thermal_conductivity_W_per_m_K": 0.69}, "ground_state": {"method": "r²SCAN", "program": "dft", "energy_above_hull_meV_per_atom": 0, "magnetic_order": "none"}, "run_times": {"this_property": ["r²SCAN relaxation in a fixed cell for the elastic constants, 3 runs (52 atoms, 3×3×3 k-mesh): from 6 s (8 steps) to 6 s (7 steps) on one H100 GPU, summing to 19 s.", "r²SCAN relaxation in a fixed cell for the elastic constants, 3 runs (52 atoms, 3×3×3 k-mesh): from 1.9 min to 2.5 min (both of those: 7 steps) on 4 vCPUs, summing to 6.4 min.", "r²SCAN relaxation in a fixed cell for the elastic constants, 3 runs (52 atoms, 3×3×3 k-mesh): from 50 s (7 steps) to 2.1 min (8 steps) on 16 vCPUs (Intel Xeon 6975P-C), summing to 4.4 min.", "Together these used 96 vCPU-minutes and 19 s of an H100."]}}